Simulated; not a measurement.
{"formula": "Ba5RhBi2", "space_group": "Pbam", "property": "electric field gradients and quadrupole couplings", "method": {"name": "r²SCAN+rVV10", "program": "dft", "known_error": "In our tests on 74 crystals, 83 quadrupole couplings of various elements lay typically 10% from the measured ones, and within 25% four times in five, though small ones can be far off."}, "notes": ["The gradients are for atoms at rest. Vzz is the tensor's principal value of largest size. A coupling is the size of eQVzz/h, for the isotope's tabulated quadrupole moment Q (Stone, IAEA, INDC(NDS)-0833, 2021, and for Bi arXiv:2503.19488). A site's number counts its element's sites in the structure's order. The gradients are calculated with harder PAW data than usual, which can change the gradients at elements other than Bi by about a tenth.", "Spin–orbit coupling is left out, which can move the gradients at and beside Bi. In our tests it moved some heavy elements' by next to nothing, and Bi's in Bi₂Se₃ by over half."], "caution": "Some of these results are doubtful; see the notes after them.", "structure": {"cell": {"a": 8.962, "b": 13.788, "c": 5.127}, "sites": [["Ba", "2a", 0, 0, 0], ["Ba", "4g", 0.1349, 0.3047, 0], ["Ba", "4h", 0.185, 0.5725, 0.5], ["Rh", "2c", 0, 0.5, 0], ["Bi", "4h", 0.0748, 0.8295, 0.5]], "relaxed_in": "r²SCAN+rVV10", "starting_structure": "a guess, made by putting other elements into another crystal's structure, and relaxing or resizing it with learned potentials"}, "values": {"sites": {"Ba1": {"Vzz_1e21_V_per_m2": 19.6, "asymmetry": 0.1, "isotope": "137Ba", "quadrupole_coupling_size_MHz": 112, "highest_NQR_line_MHz": 56.2}, "Ba2": {"Vzz_1e21_V_per_m2": 11.3, "asymmetry": 0.2, "isotope": "137Ba", "quadrupole_coupling_size_MHz": 64.4, "highest_NQR_line_MHz": 32.4}, "Ba3": {"Vzz_1e21_V_per_m2": -5.26, "asymmetry": 0.52, "isotope": "137Ba", "quadrupole_coupling_size_MHz": 30.0, "highest_NQR_line_MHz": 15.7}, "Rh": {"Vzz_1e21_V_per_m2": -13.1, "asymmetry": 0.03}, "Bi": {"Vzz_1e21_V_per_m2": 12.3, "asymmetry": 0.19, "Vzz_axis": "at 89° to its shortest bond (to Ba)", "isotope": "209Bi", "quadrupole_coupling_size_MHz": 126, "highest_NQR_line_MHz": 20.9}}}, "ground_state": {"method": "r²SCAN+rVV10", "program": "dft", "energy_above_hull_meV_per_atom": 0, "magnetic_order": "none"}, "notes_on_the_results": {"notes": ["By Löwdin's projections, Bi's p orbital along the axis of Vzz holds 1.28 electrons, and the two across it 1.31 each on average. These counts move charge from anions to cations, so they compare only between sites with like neighbours, and to about 0.03 electron. In our tests an imbalance of under 0.2 electron followed the gradient poorly.", "At Ba1, Ba2, Ba3 and Rh, a coarser mesh of k-points may change the gradient by up to a quarter, or by 0.04 × 10²¹ V/m² where it is small."]}, "run_times": {"this_property": ["r²SCAN+rVV10 single point with electric field gradients, 2 runs (16 atoms, 800 eV cutoff): 1.8 min (336 k-points) and 1.9 min (144 k-points) on 16 vCPUs.", "r²SCAN+rVV10 single point (16 atoms, 144 k-points): 29 s on 16 vCPUs (AMD EPYC).", "Together these used 65 vCPU-minutes."]}}